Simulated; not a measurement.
{"formula": "LiTa3O8", "space_group": "P2_1/c", "property": "pair of antisites", "of": {"defect": "Li and Ta on each other's sites", "charge": 0}, "method": {"name": "r²SCAN supercell, relaxed in a fixed cell", "program": "dft", "known_error": "It wasn't checked against measurement; in our tests larger cells changed it by up to 0.52 eV, and may change it by more where the two atoms aren't neighbours or leave their sites."}, "notes": ["Two nearby atoms of unlike elements, from among Li and Ta, were exchanged in a supercell of 96 atoms that repeats every 9.0 Å, and all atoms were relaxed in the fixed cell.", "Only the neutral defect was calculated, though in a crystal with a gap a charged one may cost less.", "An element's sites are numbered in the order in which the structure lists them.", "The values leave out spin–orbit coupling.", "The remaining notes are on the crystal's structure and ground state.", "In a wide-gap oxide of Ti, V, Nb, Ta, Mo or W, the gap in r²SCAN is typically 0 to 15% below the measured edge of absorption, by our tests."], "values": {"energy_to_exchange_two_nearby_atoms_eV": 1.82}, "structure": {"cell": {"a": 7.463, "b": 5.045, "c": 15.269, "beta": 107.26}, "sites": [["Li", "4e", 0.237, 0.2438, 0.0786], ["Ta", "4e", 0.0105, 0.7405, 0.1627], ["Ta", "4e", 0.2517, 0.7431, 0.4225], ["Ta", "4e", 0.498, 0.7387, 0.1666], ["O", "4e", 0.0005, 0.0634, 0.0983], ["O", "4e", 0.0854, 0.5882, 0.7844], ["O", "4e", 0.1477, 0.0652, 0.4513], ["O", "4e", 0.2345, 0.6003, 0.1545], ["O", "4e", 0.2769, 0.085, 0.8455], ["O", "4e", 0.3544, 0.6059, 0.5392], ["O", "4e", 0.4182, 0.0669, 0.2182], ["O", "4e", 0.4605, 0.5785, 0.8985]], "relaxed_in": "r²SCAN", "starting_structure": "a calculated one from the Materials Cloud three-dimensional crystals database, as copied in the data set Massive Atomic Diversity"}, "ground_state": {"method": "r²SCAN", "program": "dft", "energy_above_hull_meV_per_atom": 0, "magnetic_order": "none"}, "notes_on_the_results": {"notes": ["The cheapest pair is Li–Ta3 (3.21 Å), whose exchange takes 1.82 eV.", "The mean distance to the atoms that were nearest to each site goes from 2.11 to 1.99 Å with Ta on Li's site (4 O, which end at 1.90 to 2.09 Å) and from 1.99 to 2.16 Å with Li on Ta3's site (6 O, which end at 2.00 to 2.41 Å). The only distance that shortens by 0.4 Å or more, to under 3.6 Å, is O–Ta, from 2.36 to 1.94 Å.", "The crystal's gap in r²SCAN is 4.17 eV, and the swap leaves no level deep in it, and no free electrons or holes. Its empty levels lie down to about 0.1 eV under the conduction band, and its filled levels lie up to about 0.1 eV above the valence band.", "A learned potential (PET-OMat) gave DFT its first guesses, and found no other low minimum by pushing the atoms around this pair, leaving aside any in which it goes back. Also relaxed: Li–Ta3 (3.25 Å), 0.04 eV higher; Li–Ta1 (3.48 Å), 0.07 eV higher; Li–Ta1 (3.50 Å), 0.24 eV higher; Li–Ta2 (3.64 Å), 0.33 eV higher; Li–Ta2 (3.82 Å), 0.38 eV higher; Li–Ta2 (3.54 Å), 0.77 eV higher; Li–Ta1 (3.60 Å), 0.82 eV higher; Li–Ta2 (3.45 Å), 0.91 eV higher."]}, "run_times": {"this_property": ["The learned potential PET-OMat, relaxations of a supercell with an antisite pair (96 atoms, 9 defect positions): 2.5 min on 16 vCPUs (AMD EPYC).", "r²SCAN relaxation in a fixed cell, 10 runs (96 atoms, 9 k-points): from 45 s (7 steps) to 73 s (10 steps) on 16 vCPUs (AMD EPYC), summing to 9.8 min.", "r²SCAN single point, 22 runs: from 14 s (48 atoms, 36 k-points) to 63 s (96 atoms, 9 k-points, spin-polarised) on 16 vCPUs (AMD EPYC), summing to 18 min.", "r²SCAN single point (48 atoms, 18 k-points): 24 s on 4 vCPUs (AMD EPYC).", "Together these used 8.0 vCPU-hours.", "Its runs, timed or not, include those on the perfect crystal."]}}